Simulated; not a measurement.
{"formula": "Ti4Co2Pt3", "space_group": "P-3m1", "property": "magnetocrystalline anisotropy and orbital moments", "method": {"name": "r²SCAN with spin–orbit coupling, in the projected form, by second variation, summed by tetrahedra", "program": "dft", "known_error": "On 20 ferromagnetic metals in our tests, given their measured structures and orders, it had the measured easy direction for 16 and the anisotropy constant within a factor of two for 10, but another order can reverse its sign. r²SCAN has no unique form for spins that can tilt. On 60 random magnets with small cells, in the DFT code but with smearing, older PAW data and coarser k-meshes, the spin–orbit part in its multicollinear form, which we trust less, differed from the projected form's by a median of 21%, and had the other sign for 6. In the projected form, second variation came within 10% of self-consistent runs for 56 of the 58 of those that had both."}, "notes": ["These values belong to the calculated collinear order, which may well not be the real one, and another order would have others.", "With so heavy an element, second variation can be a third off a self-consistent result.", "The anisotropy is for 0 K, and includes the dipolar energy. We haven't tested the orbital moments against measurements.", "An element's sites are numbered as they come in the structure.", "The remaining notes are on the crystal's structure and ground state.", "r²SCAN puts the magnetic metals Cr, Fe and Co too low in energy beside many of their compounds, so one that has been made can seem unstable, most of all where that element is among its competing phases.", "r²SCAN can give a metal moments that are too large, or that the real one lacks, and can choose the wrong order."], "caution": "Some of these results are doubtful; see the notes after them.", "structure": {"cell": {"a": 4.358, "c": 8.125}, "sites": [["Ti", "2c", 0, 0, 0.3373], ["Ti", "2d", "1/3", "2/3", 0.1101], ["Co", "2d", "1/3", "2/3", 0.7842], ["Pt", "1a", 0, 0, 0], ["Pt", "2d", "1/3", "2/3", 0.4147]], "relaxed_in": "r²SCAN", "starting_structure": "a calculated one from the Alexandria database"}, "values": {"anisotropy_constant_MJ_per_m3": 0.19, "anisotropy_energy_meV_per_magnetic_atom": 0.078, "easy_axis": "[−0.04 −0.09 1]", "direction_is_clear_of_the_k_point_error": false, "spin_magnetisation_T": 0.33, "orbital_moments_μB": {"spins along [−0.04 −0.09 1]": {"Ti1": 0.011, "Ti2": 0.023, "Co": 0.044, "Pt1": 0.026, "Pt2": 0.003}, "spins along [0.50 1 0.02]": {"Ti1": 0.012, "Ti2": 0.017, "Co": 0.043, "Pt1": 0.028, "Pt2": 0.006}}}, "ground_state": {"method": "r²SCAN", "program": "dft", "energy_above_hull_meV_per_atom": 75, "magnetic_order": "ferromagnetic"}, "notes_on_the_results": {"notes": ["Spin–orbit coupling is added to the collinear state by second variation. In r²SCAN the spin moments within atomic spheres are Ti1 0.13, Co 1.74, Pt1 0.15, Pt2 0.04 μB.", "The easiest direction comes out as [−0.04 −0.09 1]. Spins along [0.50 1 0.02] cost 0.078 meV per magnetic atom more, and along a, the hardest, 0.079. The barrier between the first two is K = 0.187 MJ/m³, to within about 0.301 from the k-points and how they are summed. K is too near its error, so which direction is easier isn't settled.", "In meV per magnetic atom, the energy along [0.50 1 0.02] less that along [−0.04 −0.09 1] is made of +0.331 from spin–orbit coupling in second variation with smearing, −0.251 from removing the smearing and −0.002 from the dipolar fields between the atoms (without a sample's shape). Half the change in each element's spin–orbit energy is Ti −0.016, Co +0.093, Pt +0.246. That splits what two elements cause together equally between them, and would add up to the first part if second order were exact. The shares leave out what removing the smearing adds, so they are at best a rough guide to which element causes the anisotropy.", "Orbital moments are means over a site's atoms, projected on orthogonalised (Löwdin) atomic orbitals, in second variation, and positive where parallel to the atom's spin.", "The anisotropy field 2|K|/M would be 1.43 T and the hardness 1.48, but no field, magnetic hardness or energy product is given as a value, since K's sign isn't settled.", "The dipolar part is summed over the spin density of the run without spin–orbit coupling. It leaves out each atom's field on itself, taking an atom to be all the points that lie nearest to it.", "In its projected form, r²SCAN sees the spin density only along the direction that is being tested, so a tilt of the spins away from that direction has no exchange field.", "The finest k-mesh has 8,748 points. The directions' energies are summed on it by tetrahedra, which have no smearing but converge more slowly with the k-mesh. The density, the spin and orbital moments and the elements' shares have a Gaussian smearing of 0.1 eV. The PAW data and the cutoff, of 627 eV, are the defaults of the DFT code.", "The remaining notes are on the crystal's structure and ground state.", "The crystal's relaxation moved far from the starting structure.", "The crystal's relaxation began in space group C2/m with 9 atoms in the primitive cell, and ended within 0.03 Å of the higher symmetry of space group P-3m1."]}, "run_times": {"this_property": ["r²SCAN single point (9 atoms, 324 k-points, spin-polarised): 50 s on 8 vCPUs (Intel Xeon).", "NumPy and SciPy, dipolar sum over the spin density: 7 s on 8 vCPUs (Intel Xeon).", "r²SCAN single point with force-theorem magnetic anisotropy, continued from the converged state, 2 runs (9 atoms, 324 k-points, spin-polarised): 7.9 min (2,592-point k-mesh for the non-self-consistent bands) and 18 min (8,748-point k-mesh for the non-self-consistent bands) on 8 vCPUs (Intel Xeon).", "Together these used 3.6 vCPU-hours."]}}